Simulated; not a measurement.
{"formula": "RuSi", "space_group": "P2_13", "property": "second-order optical susceptibility", "method": {"name": "r²SCAN perturbation theory to third order, for the electrons at low frequency with the ions held", "program": "The DFT code, with our own scripts for the figures over directions", "known_error": "The error of these figures isn't known, since our tests against measurement counted no such run."}, "notes": ["The response has local fields but no excitons, and keeps r²SCAN's own gap, which is about 0.3 eV on its k-mesh, though a mesh can miss the band edges.", "A direction in square brackets is a lattice vector's.", "The remaining notes are on the crystal's structure and ground state.", "In an intermetallic compound, boride, carbide or silicide of a transition metal, the gap in r²SCAN can be too wide as well as too narrow."], "caution": "Some of these results are doubtful; see the notes after them.", "values": {"powder_d_pm_per_V": null, "largest_d_with_pump_and_harmonic_polarised_alike_pm_per_V": null}, "structure": {"cell": {"a": 4.705}, "sites": [["Ru", "4a", 0.1205, 0.1205, 0.1205], ["Si", "4a", 0.4123, 0.4123, 0.4123]], "relaxed_in": "r²SCAN", "starting_structure": "a calculated one from the Materials Project"}, "ground_state": {"method": "r²SCAN", "program": "dft", "energy_above_hull_meV_per_atom": 0, "magnetic_order": "none"}, "notes_on_the_results": {"notes": ["This run failed a check, so its figures are only in these notes, as calculated, and aren't given as values. In r²SCAN the gap is only 0.30 eV, which is too small for us to rely on a response of third order. In r²SCAN the least direct gap is only 0.40 eV, which is too small for us to rely on a response of third order.", "d = χ⁽²⁾/2 in pm/V, with x, y and z along a, b and c: d₁₄ = +3178, and symmetry gives the rest.", "Kurtz and Perry's root mean square over orientations, as for a powder, is 2686 pm/V. With the pump and its harmonic polarised alike, d reaches 3669 pm/V, along [111].", "The electrons' refractive index at low frequency is 5.876. Miller's ratio, the powder's d over the cube of the mean susceptibility of 33.5, is 0.071 pm/V.", "The k-points, the basis and the real-space grids leave an error of up to about 13% of the largest entry of χ⁽²⁾. That is the program's own bound, whose part from the k-points was 2 to 25 times the true error in our tests."]}, "run_times": {"this_property": ["r²SCAN DFPT Raman tensors and χ⁽²⁾ with their ground state, 2 runs (8 atoms): 1.9 min (5×5×5 k-mesh, 8×8×8 k-mesh for the field's response in a reduced basis) and 2.8 min (7×7×7 k-mesh, 10×10×10 k-mesh for the field's response in a reduced basis) on 16 vCPUs (AMD EPYC)."]}}